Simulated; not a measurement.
{"material": "amorphous As₅Te₅₈Se₃₇", "nominal_atomic_percent": {"As": 5.0, "Se": 37.0, "Te": 58.0}, "how_its_cells_were_made": "A learned potential (a NEP) cooled 6 melts of about 100 atoms (starting temperature 1200 K) at 0.7 K/ps, under 0.3 GPa, and another, PET-MAD, annealed them. VASP, in r²SCAN+rVV10 without spin, then relaxed each glass's atoms and volume at 0 K. The melts were cooled under a load, which was chosen to bring six trial glasses near their measured densities. So fast a quench leaves more disorder than a real glass has, and the composition may really crystallise or unmix.", "cell": "Number 2 of 6. One cell's values scatter about the glass's.", "atoms_in_the_cell": {"As": 6, "Se": 37, "Te": 58}, "structure": {"method": "A learned potential's quench, last relaxed in r²SCAN+rVV10 by our DFT code.", "cubic_cell_side_angstrom": 15.089, "positions_angstrom": {"As": [[10.95, 5.88, 12.58], [2.58, 12.54, 2.9], [8.45, 2.94, 4.74], [6.97, 6.71, 0.76], [7.22, 3.73, 8.65], [7.44, 4.81, 12.46]], "Se": [[0.64, 0.99, 3.74], [11.94, 6.76, 1.99], [5.41, 8.13, 14.64], [12.17, 7.82, 13.2], [12.81, 11.66, 6.26], [14.01, 2.7, 8.35], [13.9, 5.94, 6.64], [2.84, 13.01, 5.26], [13.6, 0.58, 13.7], [5.02, 3.48, 9.61], [0.19, 12.13, 2.87], [1.9, 13.83, 9.62], [2.66, 3.51, 2.77], [8.53, 2.95, 0.35], [8.27, 8.16, 2.12], [12.46, 0.96, 5.64], [2.43, 10.23, 13.7], [12.11, 3.99, 13.46], [11.93, 9.9, 9.99], [2.86, 10.17, 2.7], [5.75, 9.97, 5.22], [6.25, 3.83, 5.39], [10.65, 9.26, 4.6], [1.8, 11.25, 6.49], [8.52, 3.54, 10.7], [0.74, 3.25, 14.06], [9.03, 4.67, 3.2], [4.66, 0.51, 3.35], [5.38, 6.26, 2.55], [14.31, 2.4, 2.52], [1.1, 7.15, 2.74], [5.96, 6.22, 11.27], [6.01, 2.91, 13.09], [4.98, 13.04, 8.48], [7.94, 6.68, 5.91], [13.1, 13.14, 10.63], [11.73, 11.73, 13.85]], "Te": [[13.88, 11.39, 12.45], [7.45, 10.06, 9.27], [13.32, 3.08, 10.98], [0.11, 7.59, 12.11], [14.81, 12.2, 7.72], [1.9, 6.59, 0.41], [9.38, 14.02, 0.39], [11.69, 14.2, 2.1], [5.28, 3.74, 2.04], [1.4, 3.08, 8.26], [2.19, 0.49, 7.67], [8.95, 11.1, 7.09], [6.92, 14.89, 2.18], [7.06, 8.55, 12.76], [6.6, 13.15, 6.4], [5.2, 1.49, 5.66], [8.08, 12.75, 3.55], [5.24, 12.65, 11.8], [10.18, 3.65, 6.73], [12.8, 8.76, 3.34], [10.58, 3.0, 2.05], [12.72, 3.23, 4.41], [11.29, 1.36, 10.26], [10.42, 7.99, 0.33], [1.65, 3.75, 11.65], [9.73, 11.29, 12.2], [9.41, 1.19, 13.87], [4.81, 0.94, 9.4], [11.83, 14.59, 12.41], [3.16, 14.23, 0.11], [0.75, 14.89, 11.66], [4.31, 4.08, 14.51], [5.56, 12.79, 14.51], [4.04, 7.15, 8.06], [8.23, 0.15, 7.41], [14.66, 12.49, 0.26], [5.41, 9.8, 2.68], [2.88, 0.86, 13.11], [14.91, 8.13, 5.81], [11.67, 5.54, 9.98], [11.51, 9.55, 7.32], [10.5, 6.33, 6.0], [2.66, 6.29, 11.94], [1.97, 5.25, 4.35], [1.67, 9.91, 11.22], [4.36, 7.75, 5.45], [14.53, 5.4, 14.52], [14.0, 14.27, 4.34], [8.14, 10.76, 14.36], [10.21, 14.41, 4.49], [7.23, 6.41, 8.41], [8.86, 13.98, 9.78], [1.41, 8.43, 8.22], [4.85, 10.45, 8.54], [0.27, 9.84, 14.99], [14.28, 6.72, 9.25], [10.19, 8.06, 9.83], [6.76, 14.96, 11.43]]}}, "density": {"method": "The volume that VASP's r²SCAN+rVV10 gave after the learned potential's quench.", "known_error": "It was about 4% under the measured density in 32 chalcogenide glasses and films.", "g_per_cm3": 5.21}, "thermal_conductivity": {"method": "Calculated by the harmonic theory of Allen and Feldman, in r²SCAN+rVV10 without spin, by our plane-wave PAW DFT code. That relaxed the cell's atoms again at its volume, to 0.003 eV/Å, and found its force constants by perturbation theory, at 300 eV and Γ. They were interpolated to 4×4×4 wavevectors, with the long-ranged forces of the Born charges. A mode's diffusivity sums its couplings to the others by the heat flux, and we gave that sum's delta function a Gaussian's standard deviation of 0.28 meV, which is four spacings of the lower half of the modes. The modes have Bose–Einstein statistics, and the structure is frozen at every temperature. Anharmonicity, the long free paths of sound waves, any electrons' heat and a film's interfaces are left out.", "known_error": "It usually reads low, and it failed its check on changes. For about 35 chalcogenide glasses and films at room temperature, it gave a median of about 0.75 of the measured value, and 0.6 to 1.15 for eight in ten. Most bulk selenides read about 0.7, as did Ge₂Sb₂Te₅, the best-measured film, while one laboratory's films and two Te-rich glasses mostly read high. It followed the changes among bulk Ge–Ga–Se glasses, but among like tellurides it did worse than assuming none. Other temperatures are unchecked, and many such glasses soften or crystallise below 600 K.", "at_300_k_w_per_m_k": 0.134, "along_x_y_and_z_at_300_k_w_per_m_k": [0.135, 0.128, 0.141], "by_temperature_w_per_m_k": {"100 K": 0.128, "150 K": 0.132, "200 K": 0.133, "250 K": 0.134, "300 K": 0.134, "400 K": 0.135, "500 K": 0.135, "600 K": 0.135}}, "dielectric_response": {"method": "Perturbation theory in r²SCAN+rVV10 by our DFT code, on one shifted k-point, with the ions' part from the harmonic modes at Γ. One soft mode can dominate that part in a cell.", "known_error": "These weren't checked against measurements, and defect levels in a quenched cell's gap can inflate them. In 99 chalcogenide cells the electronic constant was a median 6% above that of a method in VASP, and the static one 9%. In this cell, the program warned that the k-points may be too few for this response.", "electronic_dielectric_constant": 14.3, "static_dielectric_constant": 32.0, "mean_born_charges_e": {"As": 1.68, "Se": -1.26, "Te": 0.63}}, "run_times": ["r²SCAN+rVV10 relaxation, perturbation theory with a field and Allen–Feldman sums in our DFT code (101 atoms): 3,303 s on 16 vCPUs (AMD EPYC)."]}